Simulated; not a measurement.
{"formula": "Lu(SeO3)F", "space_group": "P2_1/m", "property": "relaxed structure and formation energy", "method": {"name": "r²SCAN", "program": "dft", "known_error": "On oxides and halides in our tests, it missed measured formation enthalpies by 0.07 eV per atom and volumes by 1% on average. Its competing phases and elements may have used one too. Put on one zero, their energies agreed within 0.13 meV per atom in nine of ten, but about one magnetic run in fifty ended in another state."}, "notes": ["A learned potential took the relaxation's first steps, and DFT finished it. No distortion of lower symmetry was looked for, except any that an order of spins or orbitals brings, so the crystal may be unstable against one.", "The hull is built from a list of measured and predicted phases of these elements, in the same method. Most of those were relaxed by a learned potential and then loosely by DFT, which in a few left the potential's cell as it was.", "A label such as O1 counts that element's sites, in the structure's order.", "The gap in r²SCAN is typically 20 to 30% too narrow, by our tests."], "caution": "Some of these results are doubtful; see the notes after them.", "values": {"formation_energy_eV_per_atom": -2.54, "energy_above_hull_meV_per_atom": 2, "cohesive_energy_eV_per_atom": 5.25, "band_gap_eV": 4.34, "gap_is_direct": false, "least_direct_gap_eV": 4.47, "density_g_per_cm3": 5.56, "volume_Å3_per_atom": 15.96, "magnetic_order": "none", "dimensions_of_bonding": 3, "is_polar": false, "nearest_neighbours_Å": {"Se–O": 1.67, "Lu–F": 2.14}, "neighbours": {"Lu": "2 F at 2.14 and 2.16 Å and 5 O (1 at 2.22, 2 at 2.25 and 2 at 2.35 Å) [LuF₂O₅ pentagonal bipyramid]", "Se": "3 O (1 at 1.67 and 2 at 1.72 Å) [SeO₃ trigonal pyramid]", "O1": "1 Se at 1.67 Å and 1 Lu at 2.22 Å", "O2": "1 Se at 1.72 Å and 2 Lu at 2.25 and 2.35 Å", "F": "2 Lu at 2.14 and 2.16 Å (177° apart)"}, "shortest_distances_of_other_pairs_Å": {"Lu–Lu": 3.83}, "lowest_mixture_of_other_formulas": [{"formula": "Lu3(SeO3)4F", "space_group": "P6_3", "share_of_atoms": 0.833, "formation_energy_eV_per_atom": -2.172}, {"formula": "LuF3", "space_group": "Pnma", "share_of_atoms": 0.167, "formation_energy_eV_per_atom": -4.392, "structure_is_by_analogy": true}], "energy_above_that_mixture_meV_per_atom": 2}, "structure": {"cell": {"a": 4.304, "b": 6.89, "c": 6.485, "beta": 95.08}, "sites": [["Lu", "2e", 0.0382, 0.25, 0.129], ["Se", "2e", 0.8181, 0.25, 0.6472], ["O", "2e", 0.0809, 0.25, 0.4732], ["O", "4f", 0.0499, 0.5725, 0.1796], ["F", "2e", 0.5372, 0.25, 0.1368]], "relaxed_in": "r²SCAN", "before_relaxation": {"source": "a calculated one from the Materials Project", "space_group": "P2_1/m", "cell": {"a": 4.299, "b": 6.927, "c": 6.528, "beta": 95.29}, "sites": [["Lu", "2e", 0.0365, 0.25, 0.1306], ["Se", "2e", 0.8214, 0.25, 0.648], ["O", "2e", 0.0875, 0.25, 0.4722], ["O", "4f", 0.0463, 0.5717, 0.176], ["F", "2e", 0.5368, 0.25, 0.1413]]}}, "notes_on_the_results": {"notes": ["In a separate calculation of its elastic constants at 0 K, a strain lowered the structure's energy, so it came out mechanically unstable. These values are for it undistorted.", "The formation energy is relative to hcp Lu (ferromagnetic in r²SCAN, unlike the real metal; the moments lower it by about 25 meV per atom), trigonal Se, O₂ molecules and F₂ molecules.", "Another structure of this formula, one from the Materials Project in space group P-1, lies 1 meV per atom below the crystal, which counts as a tie, and its volume is about 2% smaller.", "The relaxed crystal is itself among the listed phases, one from the Materials Project, and the Materials Project or the COD lists a sample in its space group.", "No moments survive from a start with parallel spins.", "The band gap is indirect, from a point near k = (0.5, 0.25, 0) to the zone-boundary point k = (0.5, 0, −0.5). The least direct gap lies at the zone-boundary point k = (0.5, 0, −0.5). Here k is in the reciprocal axes of the conventional cell."]}, "run_times": {"relaxation_and_ground_state": ["r²SCAN single point, 2 runs (12 atoms): 14 s (48 k-points, spin-polarised) and 20 s (216 k-points) on 4 vCPUs (AMD EPYC).", "r²SCAN relaxation (12 atoms, 48 k-points, 6 steps): 17 s on 4 vCPUs (AMD EPYC).", "r²SCAN single point with band energies (12 atoms, 48 k-points, bands at 125 k-points): 8 s on 16 vCPUs (AMD EPYC).", "r²SCAN single point with band energies, 2 runs (12 atoms, 48 k-points): 9 s (bands at 46 k-points) and 9 s (bands at 30 k-points) on 4 vCPUs (AMD EPYC).", "Together these used 6.7 vCPU-minutes."]}}